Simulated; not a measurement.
{"formula": "LaMgCu", "space_group": "C2/m", "property": "optical response and colour of a metal", "method": {"name": "r²SCAN", "program": "dft", "known_error": "In our tests on 21 metals, its reflectance near 633 nm missed the measured one by 4 percentage points in the median, but by 19 to 28 in copper, TiN and AuAl₂, and in an earlier test by 38 in VN."}, "notes": ["The spectrum is that of independent particles, without local fields or spin–orbit coupling. The free electrons' damping isn't calculated, but taken as 0.1 eV. The transitions between bands are smeared by 0.1 eV, and their lifetimes, which would smooth peaks and dips, are left out.", "A reflectance is a flat surface's at normal incidence, and the colour is that of its mirror reflection in daylight. They and ε are means over polarisations. The film is free-standing and has that mean ε, and the sunlight is AM1.5G. The sphere is far smaller than the wavelength, and a value for a range is a mean over photon energy.", "r²SCAN puts the filled d bands of Cu too high, so any transitions from them begin too low, in a true metal by some tenths of an eV. r²SCAN misplaces the f levels of La, so the transitions from or to them are unreliable.", "The lowest plasmon is taken as the first energy at which ε₁ rises through zero with an ε₂ under 2, or under 5 if that zero is sharp. The strongest peak of energy loss can lie far higher. Over 8 eV ε₁ often grazes zero, so the plasmon can be many eV wide, and another zero could have counted. Its energy hasn't been tested against measurement."], "caution": "The crystal's structure or ground state is in some doubt; see the notes after the results.", "values": {"unscreened_plasma_energy_of_free_electrons_eV": 3.29, "least_unscreened_plasma_energy_over_polarisations_eV": 2.41, "polarisation_of_plasmon_and_onset": "in the direction in which the crystal conducts best", "lowest_plasmon_eV": 11.19, "interband_onset_eV": null, "reflectance_percent": {"450 nm": 54, "550 nm": 61, "633 nm": 59, "650 nm": 59}, "permittivity_at_633_nm": {"ε1": -5.6, "ε2": 16}, "interband_ε2": {"0.5 eV": 81, "0.75 eV": 42, "1 eV": 31, "1.25 eV": 25, "1.5 eV": 22, "2 eV": 16, "3 eV": 8.3, "5 eV": 5.9}, "plasmonic_quality_−ε1/ε2_at_633_nm": 0.35, "colour_CIELAB": {"L*": 82, "a*": -4, "b*": 5, "C*": 7}, "sunlight_absorbed_by_an_opaque_piece_percent": 38, "daylight_through_a_10_nm_film_percent": 29, "width_of_hyperbolic_range_eV": 0.0, "absorption_of_a_small_sphere_in_water_um2_per_um3": {"400 to 700 nm": 24, "700 to 1350 nm": 5.7}, "mean_interband_ε2_from_800_to_2500_nm": 35}, "structure": {"cell": {"a": 12.476, "b": 4.445, "c": 5.419, "beta": 100.7}, "sites": [["La", "4i", 0.1283, 0, 0.3051], ["Mg", "4i", 0.4105, 0, 0.2082], ["Cu", "4i", 0.2238, 0, 0.8652]], "relaxed_in": "r²SCAN", "starting_structure": "a calculated one from the Alexandria database"}, "ground_state": {"method": "r²SCAN", "program": "dft", "energy_above_hull_meV_per_atom": 24, "magnetic_order": "none"}, "notes_on_the_results": {"notes": ["The free electrons' plasma energy is 3.29 eV (4.0 along b, 3.3 at 27° from a and 2.4 at 16° from c). The plasmon is given for light polarised in the direction in which the crystal conducts best. That polarisation's ε₁ first rises through zero at 4.04 eV, but with an ε₂ of 3.9 that is too damped to count as a plasmon. With such a loss a zero counts only if its width is under a fifth of its energy, and this one's width is 1.20 eV. The lowest zero that is sharp, or has little loss, is the plasmon at 11.19 eV.", "Up to 8 eV, the mean ε₂ of the transitions between bands has a local peak of 6.3 at 5.2 eV. For light polarised in the direction in which the crystal conducts best, the ε₂ of the transitions between bands is already over 1 at 0.3 eV, the lowest energy that is looked at, so no onset is given. A clear window, in which it stays under 1 just above the plasmon, is looked for only where the plasmon lies under 5 eV.", "At 633 nm, by axis, ε is −9.6 + 14i at 43° from a, −6.4 + 16i along b and −0.69 + 18i at 33° from c. Depending on the polarisation, the reflectance runs from 54 to 64%, a contrast of 10 points.", "The absorption of a small sphere of it in water has no strong, clear peak between 0.5 and 5 eV, but rises to 73 μm² per μm³ by 5 eV. The sphere's plasmon needs ε₁ near −3.5 and a small ε₂.", "From 0.93 eV to 1.55 eV, ε₁ is negative for one polarisation and positive for another, and that is the widest of several such stretches. But to count as hyperbolic it has to be larger in size than ε₂ in both, and no such range is 0.05 eV wide. Within that stretch it comes nearest at 1.28 eV, where ε is −14 + 24i at 35° from a and 2.6 + 27i at 24° from c.", "The remaining notes are on the crystal's structure and ground state.", "Another structure of this formula, one from the Materials Project in space group P-62m, lies 15 meV per atom below the crystal."]}, "run_times": {"this_property": ["r²SCAN single point with independent-particle optics (6 atoms, 420 k-points, 210-point k-mesh for the optics, 107 bands, k·p interpolation between the k-points): 2.2 min on 4 vCPUs (Intel Xeon)."]}}